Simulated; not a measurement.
{"formula": "Ti5Ge3N", "space_group": "P6_3/mcm", "property": "phonon-limited electrical resistivity", "method": {"name": "Harmonic phonons and their coupling to the electrons by linear response in r²SCAN, without spin–orbit coupling, and then the Boltzmann equation, whose result our own script scales to the converged plasma energy", "program": "dft", "known_error": "In our tests it gave 0.35 to 1.6 times the measured resistivities of 37 compounds, and typically 0.85 times."}, "notes": ["The mesh of phonons stands for a supercell 15 Å wide. The electrons' smearing of 0.4 eV, with which the phonons were calculated, can hide a weak charge-density wave. For the sums over the Fermi surface, the phonons and their coupling were interpolated onto a much denser mesh.", "The resistivity that is given without an axis is the inverse of the conductivity's mean over directions, the mean free path is a mean too, and the plasma energy a root mean square.", "In our tests on 20 superconductors, λ in r²SCAN was typically 1.5 times the value inferred from experiment."], "caution": "Some of these results are doubtful; see the notes after them.", "values": {"resistivity_300K_microohm_cm": 65, "resistivity_by_axis_300K_microohm_cm": {"a": 85, "c": 44}, "resistivity_rise_300K_percent_per_K": 0.39, "resistivity_77K_microohm_cm": 7.3, "resistivity_of_8nm_wire_along_best_of_three_axes_300K_microohm_cm": 52, "current_weighted_mean_free_path_300K_nm": 3.6, "drude_lifetime_300K_fs": 12, "electronic_thermal_conductivity_by_wiedemann_franz_300K_W_per_m_K": 11, "plasma_energy_eV": 2.5, "plasma_energy_by_axis_eV": {"a": 2.2, "c": 3.1}, "root_mean_square_fermi_speed_1e6_m_per_s": 0.26, "states_of_both_spins_at_fermi_level_per_eV_per_atom": 0.5, "electron_phonon_coupling_lambda": 0.37, "transport_electron_phonon_coupling": 0.39, "phonon_energy_below_which_half_of_the_transport_coupling_lies_meV": 22, "phonon_energy_below_which_half_of_the_resistivity_at_77K_lies_meV": 18}, "structure": {"cell": {"a": 7.497, "c": 5.238}, "sites": [["Ti", "4d", "1/3", "2/3", 0], ["Ti", "6g", 0.226, 0, 0.25], ["Ge", "6g", 0.5931, 0, 0.25], ["N", "2b", 0, 0, 0]], "relaxed_in": "r²SCAN", "starting_structure": "a guess, made by putting other elements into another crystal's structure, and relaxing or resizing it with learned potentials"}, "ground_state": {"method": "r²SCAN", "program": "dft", "energy_above_hull_meV_per_atom": 0, "magnetic_order": "none"}, "notes_on_the_results": {"notes": ["In μΩ cm, the resistivity is 1207 times the transport coupling, λ_tr, over the square of the plasma energy in eV, times 0.91 for how fully 300 K excites the phonons, and times 0.96 for the rest: the current favours the states that scatter least, and the bands change within kT of the Fermi level. The rise with temperature and the value at 77 K are by Ziman's formula, which at 77 K lay 10 to 80% above the full Boltzmann equation in our tests.", "The wire is a square one along c, the best of three directions at right angles, whose walls scatter every electron diffusely. Wires in other directions may differ: in our two tests on cubic metals, they gave up to 7% more in NiAl, and about twice as much in ReO₃.", "The mean free path isn't scaled to the converged plasma energy, and its convergence with the mesh for the Fermi surface wasn't checked. With an eighth of the points on the mesh for the Fermi surface, the resistivity comes out within 1%, and the wire's differs by under 1%. The full mesh's density of states is within 3% of the converged one. The phonons' own mesh wasn't refined. At q = (0, 0, 0.5) and q = (0.5, 0, 0.5) in the reciprocal axes of the cell that is given, where a distortion would double the primitive cell, the phonons are merely interpolated, so an instability there could be missed."]}, "run_times": {"this_property": ["r²SCAN single point (18 atoms, 45 k-points): 8 s on 4 vCPUs (AMD EPYC).", "r²SCAN single point (18 atoms, 490 k-points): 11 s on 16 vCPUs (AMD EPYC).", "r²SCAN relaxation (18 atoms, 175 k-points, 2 steps): 8 s on 16 vCPUs (AMD EPYC).", "r²SCAN DFPT electron–phonon coupling with its ground state, Boltzmann resistivity and Eliashberg equations (18 atoms, 96 k-points, 12-point q-mesh, 2,592-point fine k- and q-mesh): 18 min on 60 vCPUs (Intel Xeon).", "Together these used 18 vCPU-hours."]}}